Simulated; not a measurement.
{"kind": "a ferroelectric domain wall in a random alloy", "material": "Ga₀.₉₁₇La₀.₀₈₃N", "phase": "wurtzite (P6₃mc), whose non-polar parent has flat hexagonal layers. That phase is assumed, and needn't be the stable one, nor switch in practice", "condition": "on its own relaxed lattice", "wall": "180° wall on (10-10), the zigzag inversion boundary IDB*", "method": "Plane-wave PAW DFT at 0 K, with no applied field and no zero-point energy, in the DFT code, whose builds are named with the runs below. The main method is r²SCAN+rVV10, on whose forces the structures were relaxed. The periodic cell has 216 sites and two walls, and is 25 Å long. It holds one random arrangement (number 1), with the guests spread evenly over the planes, and its lattice is the single domain's, relaxed in the host's shape. The wall's energy is the mean of four walls, from two cells in which the domains have changed places, so that the alloy's local preference for either domain cancels. One wall was then put at four places, 2.8 Å apart, which climbing elastic bands join, with the wall held flat, so that all the rows of atoms in one plane reverse together. A wall that moves row by row meets lower barriers. The learned potential PET-MAD proposed starts and steps. It relaxed 6 shaken copies of each single domain, 11 of each place of the wall and several starting paths for each band, and DFT tried the lowest. A copy of a single domain in which a row had reversed wasn't counted, though in a rich alloy one can be lower. The values in r²SCAN, PBEsol, LDA and HSE06 are single points on the main method's structures, stretched as each one's lattice of the pure host is, which tend to agree better than separate relaxations would. In a rich alloy the pure host's stretch leaves the other methods under stress. The DFT code's energies are on a shifted 2×2×1 k-mesh, at a cutoff of 540 eV (510 in HSE06). Its search for lower electronic states was on for each of those points, which were closed shells, without spin.", "numerical_checks": "One arrangement in a small cell is only a sample. Along one series of AlScN the wall's energy strayed from a smooth trend by up to about 20%. Barriers hold only for the cell that is named, since in AlN eight lone defects' effects on one changed by 100% of their mean size, on average, in a cell of twice the area.", "series": ["The 180° wall on (10-10), the zigzag inversion boundary IDB*, in GaN alloyed with La, in arrangement 1, changing the share of its Ga that is replaced", "The 180° wall on (10-10), the zigzag inversion boundary IDB*, in GaN with about 8% of its Ga replaced, in arrangement 1, changing the guests"], "lab_check": "No measured barrier or binding energy was found, nor any directly measured wall energy, so those are unchecked. The main method met five of six marks on walls' structure and gap, which were set beforehand. At GaN's (10-10) wall one domain's Ga layers lie 7.5 pm along c from the other's N layers, against a measured 8 ± 1 (7% less), and the wall expands by 4.7 pm, against 0 ± 4, which is the miss (1.7% of the planes' spacing; Labat et al., doi:10.1021/acsnano.5b03857). That plane is lower than (11-20), as is seen. The gap there is unchanged within 0.4%, where luminescence suggests a fall of 0.55% (arXiv:1607.04036). That met its mark only barely, so small changes of a gap shouldn't be trusted. In GaN with 31% Sc, the steps between facing columns are 2% larger for the metals, and 15% smaller for N, than those imaged in a film that its authors modelled at that share (arXiv:2312.08645).", "wall_energy_mJ_per_m2": {"r²SCAN+rVV10": 231, "r²SCAN": 215, "PBEsol": 211, "LDA": 231, "HSE06": 205}, "mean_barrier_of_the_three_steps_in_both_directions_mJ_per_m2": {"r²SCAN+rVV10": 537, "r²SCAN": 532, "PBEsol": 503, "LDA": 537, "HSE06": 535}, "agreement": "The methods agree on the sign of the wall's energy, and span 11% of the largest value. The methods agree on the sign of the mean barrier to one step of the wall, and span 6% of the largest value.", "frame": "The wall lies in the xy plane, with the domain A above it and B below, and a step moves it upwards, so that B grows. From the non-polar parent, A's cations are shifted against its anions towards +x, and B's towards −x, and at a 90° wall both towards +z as well. A row is a line of atoms along x.", "steps": [{"band": 1, "cations_in_the_rows_that_reverse": {"Ga": 11, "La": 1}, "barrier_upwards_and_downwards_eV": {"r²SCAN+rVV10": [2.906, 3.824], "r²SCAN": [2.912, 3.807], "PBEsol": [2.756, 3.587], "LDA": [2.861, 3.755], "HSE06": [2.96, 3.831]}}, {"band": 2, "cations_in_the_rows_that_reverse": {"Ga": 11, "La": 1}, "barrier_upwards_and_downwards_eV": {"r²SCAN+rVV10": [3.394, 3.539], "r²SCAN": [3.367, 3.512], "PBEsol": [3.189, 3.328], "LDA": [3.341, 3.488], "HSE06": [3.38, 3.52]}}, {"band": 3, "cations_in_the_rows_that_reverse": {"Ga": 11, "La": 1}, "barrier_upwards_and_downwards_eV": {"r²SCAN+rVV10": [3.648, 3.287], "r²SCAN": [3.623, 3.255], "PBEsol": [3.433, 3.096], "LDA": [3.597, 3.257], "HSE06": [3.644, 3.26]}}], "in_r²SCAN+rVV10": {"lattice_Å": {"a": 3.244, "c": 5.263}, "shift_between_the_domains_as_a_share_of_the_pure_host's": 1.009, "wall's_area_in_the_cell_Å2": 102.4, "pure_host's_wall_energy_mJ_per_m2": 343, "bonds_and_charges": {"about": "An ion's neighbours are the counter-ions within 1.27 times the mean of its three shortest bonds.", "in_a_single_domain": {"Ga": {"ions_by_number_of_neighbours": {"4": 99}, "shortest_mean_longest_bond_Å": [1.882, 1.959, 2.064], "least_and_most_Bader_charge": [1.61, 1.67]}, "N": {"least_and_most_Bader_charge": [-1.71, -1.64]}, "La": {"ions_by_number_of_neighbours": {"4": 9}, "shortest_mean_longest_bond_Å": [2.272, 2.318, 2.356], "least_and_most_Bader_charge": [1.84, 1.87]}}, "within_2.9_Å_of_the_walls": {"Ga": {"ions_by_number_of_neighbours": {"4": 44}, "shortest_mean_longest_bond_Å": [1.881, 1.953, 2.096], "least_and_most_Bader_charge": [1.61, 1.68]}, "N": {"least_and_most_Bader_charge": [-1.7, -1.64]}, "La": {"ions_by_number_of_neighbours": {"4": 2, "5": 2}, "shortest_mean_longest_bond_Å": [2.268, 2.386, 2.86], "least_and_most_Bader_charge": [1.86, 1.88]}}}}, "gap_on_the_k-mesh,_which_misses_Γ,_in_a_single_domain_and_with_the_walls_eV": {"r²SCAN+rVV10": [2.69, 2.66], "HSE06": [3.57, 3.53]}, "structure_in_r²SCAN+rVV10": {"about": "The atoms within 2.9 Å of the plane where the domains were joined, in Å.", "cell": [[10.527, 0.0, 0.0], [0.0, 9.732, 0.0], [0.123, 1.636, 25.358]], "atoms": ["Ga -0.333 6.376 -1.950", "N 2.874 6.463 -1.954", "Ga -0.345 0.100 -1.946", "N 2.845 -0.020 -1.763", "Ga -0.399 3.271 -1.879", "N 2.934 3.311 -1.862", "Ga 4.855 6.457 -1.785", "N 8.297 6.187 -2.072", "Ga 4.848 0.039 -1.731", "N 8.290 0.289 -2.057", "Ga 4.885 3.259 -1.852", "N 8.173 3.261 -1.953", "Ga 2.167 8.017 -1.044", "N 0.088 8.109 -1.046", "Ga 2.227 1.722 -1.034", "N 0.253 1.662 -1.018", "Ga 2.285 4.877 -0.956", "N 0.305 4.847 -0.964", "La 7.791 8.102 -0.937", "N 5.343 8.104 -0.835", "Ga 7.535 1.704 -1.062", "N 5.531 1.672 -0.924", "Ga 7.496 4.800 -1.057", "N 5.502 4.850 -0.928", "Ga 0.228 8.031 0.978", "N 2.126 7.766 0.832", "Ga 0.287 1.700 0.952", "N 2.227 1.908 0.863", "Ga 0.358 4.863 1.008", "N 2.342 4.852 1.001", "Ga 5.674 8.096 1.115", "N 7.631 8.093 1.417", "Ga 5.726 1.682 1.008", "N 7.715 1.661 0.900", "Ga 5.611 4.863 1.010", "N 7.604 4.850 0.894", "La 2.934 9.693 1.785", "N -0.220 9.747 1.906", "Ga 3.005 3.300 1.881", "N -0.322 3.275 1.902", "Ga 2.972 6.412 1.860", "N -0.341 6.437 1.943", "Ga 8.278 9.846 1.948", "N 5.239 9.795 1.888", "Ga 8.262 3.278 1.843", "N 4.982 3.247 1.905", "Ga 8.233 6.342 1.933", "N 4.921 6.478 1.888"]}, "run_times": ["r²SCAN+rVV10 relaxation of the unit cell, with starts or steps proposed by the learned potential PET-MAD, and its Berry phases (4 atoms): 25 s on 8 vCPUs (AMD EPYC).", "r²SCAN+rVV10 relaxations and elastic bands of a clean wall in the DFT code, with starts or steps proposed by the learned potential PET-MAD (36 atoms): 317 s on 8 vCPUs (AMD EPYC).", "r²SCAN+rVV10 single points, with a search for lower electronic states (36 atoms): 57 s on 8 vCPUs (AMD EPYC).", "r²SCAN+rVV10 relaxations of the alloy's two single domains, in the DFT code, with starts or steps proposed by the learned potential PET-MAD (216 atoms): 403 s on 16 vCPUs (AMD EPYC).", "r²SCAN+rVV10 relaxations of the alloy with the wall at one place, in the DFT code, with starts or steps proposed by the learned potential PET-MAD, 5 runs (216 atoms): 149 to 304 s each on 16 vCPUs (AMD EPYC).", "r²SCAN+rVV10 elastic bands of one step of the wall, in the DFT code, with starts or steps proposed by the learned potential PET-MAD, 3 runs (216 atoms): 1,426 to 3,067 s each on 16 vCPUs (AMD EPYC, Intel Xeon).", "r²SCAN+rVV10 single points, with a search for lower electronic states (216 atoms): 626 s on 16 vCPUs (AMD EPYC).", "r²SCAN relaxation of the unit cell, with starts or steps proposed by the learned potential PET-MAD, and its Berry phases (4 atoms): 25 s on 8 vCPUs (AMD EPYC).", "r²SCAN single points, with a search for lower electronic states (216 atoms): 2,811 s on 16 vCPUs (Intel Xeon).", "PBEsol relaxation of the unit cell, with starts or steps proposed by the learned potential PET-MAD, and its Berry phases (4 atoms): 22 s on 8 vCPUs (AMD EPYC).", "PBEsol single points, with a search for lower electronic states (216 atoms): 894 s on 16 vCPUs (Intel Xeon).", "LDA relaxation of the unit cell, with starts or steps proposed by the learned potential PET-MAD, and its Berry phases (4 atoms): 28 s on 8 vCPUs (AMD EPYC).", "LDA single points, with a search for lower electronic states (216 atoms): 649 s on 16 vCPUs (AMD EPYC).", "HSE06 relaxation of the unit cell, with starts or steps proposed by the learned potential PET-MAD (4 atoms): 28 s on 8 vCPUs (AMD EPYC).", "HSE06 single points, with a search for lower electronic states (216 atoms): 7,488 s on 32 vCPUs (Intel Xeon)."]}